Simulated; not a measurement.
{"formula": "La2Pt4Al3Ge", "space_group": "P-4m2", "property": "optical response and colour of a metal", "method": {"name": "r²SCAN", "program": "dft", "known_error": "In our tests on 21 metals, its reflectance near 633 nm missed the measured one by 4 percentage points in the median, but by 19 to 28 in copper, TiN and AuAl₂, and in an earlier test by 38 in VN."}, "notes": ["The spectrum is that of independent particles, without local fields or spin–orbit coupling. The free electrons' damping isn't calculated, but taken as 0.1 eV. The transitions between bands are smeared by 0.1 eV, and their lifetimes, which would smooth peaks and dips, are left out.", "A reflectance is a flat surface's at normal incidence, and the colour is that of its mirror reflection in daylight. They and ε are means over polarisations. The film is free-standing and has that mean ε, and the sunlight is AM1.5G. The sphere is far smaller than the wavelength, and a value for a range is a mean over photon energy.", "r²SCAN misplaces the f levels of La, so the transitions from or to them are unreliable.", "The lowest plasmon is taken as the first energy at which ε₁ rises through zero with an ε₂ under 2, or under 5 if that zero is sharp. The strongest peak of energy loss can lie far higher. Over 8 eV ε₁ often grazes zero, so the plasmon can be many eV wide, and another zero could have counted. Its energy hasn't been tested against measurement."], "structure": {"cell": {"a": 4.379, "c": 10.155}, "sites": [["La", "2g", 0, 0.5, 0.2538], ["Pt", "1a", 0, 0, 0], ["Pt", "1b", 0.5, 0.5, 0], ["Pt", "2g", 0, 0.5, 0.6296], ["Al", "1c", 0.5, 0.5, 0.5], ["Al", "2g", 0, 0.5, 0.8765], ["Ge", "1d", 0, 0, 0.5]], "relaxed_in": "r²SCAN", "starting_structure": "a calculated one from the Alexandria database"}, "values": {"unscreened_plasma_energy_of_free_electrons_eV": 4.32, "least_unscreened_plasma_energy_over_polarisations_eV": 2.49, "polarisation_of_plasmon_and_onset": "across c", "lowest_plasmon_eV": 13.68, "interband_onset_eV": null, "reflectance_percent": {"450 nm": 50, "550 nm": 50, "633 nm": 57, "650 nm": 59}, "permittivity_at_633_nm": {"ε1": -5.5, "ε2": 13}, "interband_ε2": {"0.5 eV": 67, "0.75 eV": 57, "1 eV": 35, "1.25 eV": 28, "1.5 eV": 19, "2 eV": 12, "3 eV": 7.6, "5 eV": 8.1}, "plasmonic_quality_−ε1/ε2_at_633_nm": 0.43, "colour_CIELAB": {"L*": 77, "a*": 3, "b*": 3, "C*": 5}, "sunlight_absorbed_by_an_opaque_piece_percent": 39, "daylight_through_a_10_nm_film_percent": 34, "width_of_hyperbolic_range_eV": 0.0, "absorption_of_a_small_sphere_in_water_um2_per_um3": {"400 to 700 nm": 24, "700 to 1350 nm": 5.6}, "mean_interband_ε2_from_800_to_2500_nm": 39}, "ground_state": {"method": "r²SCAN", "program": "dft", "energy_above_hull_meV_per_atom": 24, "magnetic_order": "none"}, "notes_on_the_results": {"notes": ["The free electrons' plasma energy is 4.32 eV (5.0 across c and 2.5 along c). The plasmon is given for light polarised across c, where the crystal conducts best. That polarisation's ε₁ first rises through zero at 3.33 eV, but with an ε₂ of 6.5 that is too damped to count as a plasmon. The lowest zero that is sharp, or has little loss, is the plasmon at 13.68 eV.", "Up to 8 eV, the mean ε₂ of the transitions between bands has a local peak of 9.0 at 4.7 eV. For light polarised across c, the ε₂ of the transitions between bands is already over 1 at 0.3 eV, the lowest energy that is looked at, so no onset is given. A clear window, in which it stays under 1 just above the plasmon, is looked for only where the plasmon lies under 5 eV.", "At 633 nm, depending on the polarisation, it reflects 55% across c and 62% along c, a contrast of 7 points.", "Between 0.5 and 5 eV, a small sphere of it in water absorbs with its most prominent peak at 3.19 eV, where its cross-section for each volume is 39 μm² per μm³ and ε is −1.4 + 6.8i for the polarisation that absorbs most. By 5 eV that cross-section has risen further, to 58. The sphere's plasmon needs ε₁ near −3.5 and a small ε₂.", "From 5.53 eV to 6.66 eV, ε₁ is negative for one polarisation and positive for another, and that is the widest of several such stretches. But to count as hyperbolic it has to be larger in size than ε₂ in both, and no such range is 0.05 eV wide. Within that stretch it comes nearest at 6.28 eV, where ε is 0.94 + 6.2i across c and −1.8 + 6.0i along c."]}, "run_times": {"this_property": ["r²SCAN single point with independent-particle optics (10 atoms, 294 k-points, 147-point k-mesh for the optics, 164 bands, k·p interpolation between the k-points): 1.9 min on 4 vCPUs (AMD EPYC)."]}}